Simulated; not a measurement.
{"formula": "ScZr2As2", "space_group": "P4/mbm", "property": "relaxed structure and formation energy", "method": {"name": "r²SCAN", "program": "dft", "known_error": "On compounds other than oxides and halides in our tests, it missed measured formation enthalpies by 0.06 eV per atom and volumes by 1.6% on average. Its competing phases and elements may have used any of our builds. Put on one zero, their energies agreed within 0.13 meV per atom in nine of ten, but about one magnetic run in fifty ended in another state."}, "notes": ["A learned potential took the relaxation's first steps, and DFT finished it. No distortion of lower symmetry was looked for, except any that an order of spins or orbitals brings, so the crystal may be unstable against one.", "The hull is built from a list of measured and predicted phases of these elements, in the same method. Most of those were relaxed by a learned potential and then loosely by DFT, which in a few left the potential's cell as it was.", "In our tests the cohesive energies of 22 transition metals missed by 0.4 eV per atom on average, and a compound carries its elements' errors in proportion.", "The states at the Fermi level are averaged over about 0.1 eV.", "The formation energy is relative to hcp Sc (ferromagnetic in r²SCAN, unlike the real metal; the moments lower that metal by about 40 meV per Sc atom), ω-Zr (lower in r²SCAN than its usual form) and black As (not its usual form).", "Our list of phases has no other structure of this formula, so none was compared."], "values": {"formation_energy_eV_per_atom": -1.189, "energy_above_hull_meV_per_atom": 78, "cohesive_energy_eV_per_atom": 5.42, "band_gap_eV": 0.0, "states_at_fermi_level_per_eV_per_atom": 0.42, "unenhanced_sommerfeld_coefficient_mJ_per_K2_per_mol_of_atoms": 1.0, "density_g_per_cm3": 6.44, "volume_Å3_per_atom": 19.46, "magnetic_order": "none", "dimensions_of_bonding": 3, "is_polar": false, "nearest_neighbours_Å": {"Zr–As": 2.76, "Sc–As": 2.79}, "neighbours": {"Sc": "4 As at 2.79 Å, 8 Zr at 3.32 Å and 2 Sc at 3.65 Å", "Zr": "6 As (2 at 2.76 and 4 at 2.85 Å), 3 Zr (1 at 3.15 and 2 at 3.65 Å) and 4 Sc at 3.32 Å [distorted ZrAs₆ trigonal prism]", "As": "6 Zr (2 at 2.76 and 4 at 2.85 Å), 2 Sc at 2.79 Å and 1 As at 3.03 Å"}, "lowest_mixture_of_other_formulas": [{"formula": "Zr7As4", "space_group": "C2/m", "share_of_atoms": 0.44, "formation_energy_eV_per_atom": -1.126, "structure_is_from": "the Materials Project"}, {"formula": "ScAs", "space_group": "Fm-3m", "share_of_atoms": 0.4, "formation_energy_eV_per_atom": -1.593, "structure_is_from": "the Materials Project"}, {"formula": "Zr3As", "space_group": "P4_2/n", "share_of_atoms": 0.16, "formation_energy_eV_per_atom": -0.834, "structure_is_from": "the Materials Project"}], "energy_above_that_mixture_meV_per_atom": 78}, "structure": {"cell": {"a": 7.302, "c": 3.65}, "sites": [["Sc", "2a", 0, 0, 0], ["Zr", "4h", 0.1528, 0.6528, 0.5], ["As", "4g", 0.3534, 0.8534, 0]], "relaxed_in": "r²SCAN", "before_relaxation": {"source": "a calculated one from the Alexandria database", "space_group": "P4/mbm", "cell": {"a": 7.329, "c": 3.65}, "sites": [["Sc", "2a", 0, 0, 0], ["Zr", "4h", 0.1541, 0.6541, 0.5], ["As", "4g", 0.3554, 0.8554, 0]]}}, "notes_on_the_results": {"notes": ["Through its 4 As, Sc shares edges with 8 Zr, and corners with 4 Sc (Sc–As–Sc 135°) and 8 Zr. Through its 6 As, Zr shares faces with 3 Zr, edges with 4 Sc and 6 Zr, and corners with 4 Sc and 8 Zr (Zr–As–Zr 145°).", "No lower state came from starting with parallel or opposed spins."]}, "run_times": {"relaxation_and_ground_state": ["The learned potential PET-MAD, first guess at the structure, which DFT may not use (10 atoms): 13 s on 4 vCPUs (AMD EPYC).", "r²SCAN single point, 8 runs (10 atoms): from 5 s (192 k-points, light settings) to 21 s (448 k-points) on 4 vCPUs, summing to 95 s.", "r²SCAN single point, 4 runs (20 atoms, spin-polarised, light settings): from 11 s to 17 s (both of those: 96 k-points) on 16 vCPUs (AMD EPYC), summing to 55 s.", "r²SCAN relaxation (10 atoms, 192 k-points, 5 steps): 19 s on 4 vCPUs (AMD EPYC).", "r²SCAN single point with band energies (10 atoms, 224 k-points, bands at 138 k-points): 9 s on 16 vCPUs (AMD EPYC).", "Together these used 26 vCPU-minutes."]}}